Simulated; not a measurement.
{"formula": "TbCuAl", "space_group": "P-62m", "property": "orbital make-up of the electronic states", "method": {"name": "r²SCAN, with Löwdin's projections of the states", "program": "our DFT code", "known_error": "In our tests on 61 crystals, our DFT code and VASP agreed within 0.05 eV on a centre and 1 point on a share nine times in ten, but another choice of orbitals often changes a share by 10 to 60% of itself, and typically moves a centre by 0.1 eV, or by 0.3 for an early metal's d and 0.7 for a metal's p."}, "notes": ["Our DFT code projects the states on free atoms' orbitals, made orthogonal by Löwdin's method, and our own script averages over energy, so counts and shares are approximate.", "A shell's centre is the mean energy of the middle 80% of its filled states, over all its element's atoms, and its marks are the means around their 10% and 90% points. Its count includes its share of the bonds, so a formally empty shell has one too.", "Energies are from the Fermi level, and states are counted down to −12 eV, or −17 for Tb 5d and Al 3p. A shell may have gaps between its marks, so its centre is a mean and needn't be a level. Weight in a distant band can pull a mark far out, and the centre too.", "Densities of states are of both spins, and are converged to about 5%, except beside narrow peaks and in dips. Those at the Fermi level are averaged over about 0.1 eV, so beside a steep edge they take in its tail.", "The rest of the states lies in shells that aren't named, such as most elements' outer s, or in no orbital, as between the atoms. Most metals' empty p shells aren't projected on, so their neighbours' counts and shares take in part of that weight.", "The d shell of Tb is wide enough to take in part of the neighbours' states, so its weight in the filled states and at the Fermi level can be too high.", "The remaining notes are on the crystal's structure and ground state.", "Tb is calculated as trivalent, with its 4f electrons held in the core, so their moment and levels are left out. Its PAW file is pslibrary's, regenerated with an added f projector that was set by agreement with VASP."], "caution": "The crystal's structure or ground state is in some doubt; see the notes after the results.", "values": {"filled_shells": {"Tb 5d": {"electrons_per_atom": 2.3, "centre_eV": -2.16, "lower_mark_eV": -5.0, "upper_mark_eV": -0.3}, "Cu 3d": {"electrons_per_atom": 9.7, "centre_eV": -3.49, "lower_mark_eV": -4.0, "upper_mark_eV": -2.9}, "Al 3p": {"electrons_per_atom": 2.5, "centre_eV": -2.5, "lower_mark_eV": -5.8, "upper_mark_eV": -0.4}}, "states_at_the_fermi_level_per_eV_per_atom": 0.62, "mean_states_per_eV_per_atom_in_ranges_from_the_fermi_level": {"−1.5 to 0 eV": 0.58, "−0.3 to 0 eV": 0.56, "0 to 0.3 eV": 0.48, "0 to 1.5 eV": 0.47}, "shares_at_the_fermi_level_percent": {"Tb 5d": 50, "Al 3p": 29, "Cu 3d": 5, "the rest": 15}, "states_at_the_fermi_level_per_eV_per_atom_of_its_element": {"Tb 5d": 0.93, "Cu 3d": 0.097, "Al 3p": 0.54}}, "structure": {"cell": {"a": 7.038, "c": 3.988}, "sites": [["Tb", "3f", 0.416, 0, 0], ["Cu", "1a", 0, 0, 0], ["Cu", "2d", "1/3", "2/3", 0.5], ["Al", "3g", 0.7673, 0, 0.5]], "relaxed_in": "r²SCAN", "starting_structure": "a calculated one from the Materials Project"}, "ground_state": {"method": "r²SCAN", "program": "our DFT code", "energy_above_hull_meV_per_atom": 0, "magnetic_order_without_4f_moments": "none"}, "notes_on_the_results": {"notes": ["Within 1.5 eV of the Fermi level the density of states, per eV and atom and averaged over about 0.1 eV, is highest (0.73) at the upper end of that range. Within 1.5 eV of the Fermi level it is lowest (0.28) at +0.85 eV.", "The remaining notes are on the crystal's structure and ground state.", "Learned potentials relaxed some other structures of this formula and put them higher, and DFT didn't calculate them, so one may still be lower."]}, "run_times": {"this_property": ["Our DFT code, r²SCAN single point with density of states (9 atoms, 324 k-points, 2,057-point k-mesh for the density of states): 22 s on 16 vCPUs (AMD EPYC)."]}}